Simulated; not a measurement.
{"formula": "Sr6SeS5", "space_group": "C2/m", "property": "point defect", "of": {"defect": "interstitial Sr"}, "method": {"name": "r²SCAN+rVV10 supercell at one k-point, searched from several starting structures in PBEsol, corrected for its size, and set against HSE06's band edges", "program": "VASP 6.6.1, with our DFT code for the band edges and the permittivity, and pydefect 0.10.1 for the correction"}, "notes": ["Charges from +2 to 0 were calculated, in a supercell of 48 atoms whose images lie 11.3 Å apart. There, at one mean-value k-point, away from Γ, VASP relaxed six defect structures with PBEsol, and then, with r²SCAN+rVV10, the best at each charge that the defect held. A relaxation stops, often at its first step in the second functional, once it is predicted to gain under 4 meV more in the first or 8 meV in the second, and that gain is counted. One that runs out of steps may have up to 50 meV left. The size correction (after Kumagai and Oba) uses a static permittivity of 10.3.", "Only its likeliest places were calculated, so a lower one may have been missed. Only the nearest neighbours are listed, so longer bonds may be left out. HSE06 often makes so wide a gap too narrow, by a few tenths of an eV or, in the widest, by over 2 eV, so levels may lie further from one edge or both than is given, and one just inside the true gap may be missed. The edges' error also passes into the formation energies of charged states, and of those with a shallow or localised carrier.", "The remaining notes are on the crystal's structure and ground state.", "The gap in r²SCAN+rVV10 is typically 20 to 30% too narrow, by our tests."], "caution": "Some of these results are doubtful; see the notes after them.", "structure": {"cell": {"a": 7.416, "b": 12.844, "c": 7.414, "beta": 109.48}, "sites": [["Sr", "4i", 0.2543, 0, 0.7466], ["Sr", "8j", 0.2464, 0.3306, 0.7477], ["Se", "2a", 0, 0, 0], ["S", "2d", 0, 0.5, 0.5], ["S", "4g", 0, 0.3333, 0], ["S", "4h", 0, 0.1659, 0.5]], "relaxed_in": "r²SCAN+rVV10", "starting_structure": "a calculated one from the Alexandria database"}, "values": {"host_band_gap_eV": 3.35, "stable_charges": [2, 1, 0], "further_charges_may_be_stable": true, "transition_levels": [{"charges": "+2/+1", "above_valence_band_eV": 3.08, "below_conduction_band_eV": 0.28}, {"charges": "+1/0", "above_valence_band_eV": null, "below_conduction_band_eV": null}], "formation_energy_with_fermi_level_at_valence_band_top_eV": {"+2": -1.35, "+1": 1.73, "0": null}, "formation_energy_with_fermi_level_in_mid_gap_eV": 2.01, "growth_for_these_energies": {"favours_the_defect": "most", "chemical_potentials_from_elements_at_0_K_eV": {"Sr": 0.0}, "in_equilibrium_with": ["elemental Sr"]}, "opposite_growth": {"chemical_potentials_from_elements_at_0_K_eV": {"Sr": -4.78}, "in_equilibrium_with": ["elemental Se", "solid SrSe from the Materials Project"], "adds_to_formation_energy_eV": 4.78}, "unpaired_electrons": {"+2": 0, "+1": 1}}, "ground_state": {"method": "r²SCAN+rVV10", "program": "our DFT code", "energy_above_hull_meV_per_atom": 4, "magnetic_order": "none"}, "notes_on_the_results": {"notes": ["Aligned by the mean electrostatic potential, HSE06's valence-band top lies 0.38 eV below r²SCAN+rVV10's, and its conduction-band bottom 0.21 eV above r²SCAN+rVV10's, whose gap is 2.76 eV with the supercell's settings. Unless it is said below, a deep level stays put while those edges move, so its depth changes by that edge's shift.", "The level (+1/0) isn't given: a further electron may well be held like the one before it, but this method can't show how deeply. It isn't known whether the defect can turn negative. At a charge of +1 the electron has a wide orbital made of the band's own states, so that electron's energy is counted from the conduction-band bottom, and moves with it from r²SCAN to HSE06.", "At a charge of +2, it has 3 S at 2.68 Å, 1 Se at 2.78 Å and 4 Sr at 3.03 to 3.11 Å. At a charge of +1, with one unpaired electron and 36% of the atoms' spin on five Sr, it has 3 S at 2.69 Å, 1 Se at 2.79 Å and 4 Sr at 3.01 to 3.09 Å.", "These energies put the crystal 4 meV per atom above its competing phases of other formulas, which is within the functional's error, so it is taken as level with them, which narrows the chemical potentials' range or fixes them.", "The following capture's numbers are only for information, and aren't settled, since a carrier has a wide orbital, which so small a cell confines. At a charge of +1 the defect can capture a hole from the valence-band top, which frees 3.08 eV. The atoms then move, by 0.7 amu^½ Å in mass-weighted distance, and give 0.20 eV to phonons, so the emission peaks at 2.87 eV. Of that relaxation, 0.17 eV is the correction for the cell's size, mostly for the ions' polarisation beyond it. The motion and its forces are only those within the cell. They relax too little within the cell for the phonons' energy to be told from noise, but by a classical estimate the band is 0.24 eV wide at half its height at 300 K. As it came, that energy is 29 meV, for a Huang–Rhys factor of 6.9, which is only for information. The two states' parabolas cross 10.2 eV up, which is the classical barrier to capture without light. Any error in HSE06's gap passes into these energies.", "These further numbers aren't settled. By r²SCAN+rVV10's own states, at +2, +1 and 0, (+1/0) lies 0.01 eV inside the conduction band. A carrier in a wide orbital is counted from its band edge there, and moves with it from r²SCAN to HSE06. The energy of so spread an electron depends on the cell. At its one k-point, the perfect crystal's lowest empty level lies 0.39 eV above the conduction-band bottom.", "These numbers aren't settled, and are only for information. With the Fermi level at the valence-band top, the formation energy came out at 5.03 eV or less at a charge of 0. A bound isn't a run's energy, but that of the next charge with a weakly bound carrier added.", "With the Fermi level less than 0.67 eV above the valence-band top its energy is below zero, so it would form until it had pushed the Fermi level back."], "on_the_method": {"known_error": "This sort of defect wasn't checked systematically, but donors' levels deeper than 0.1 eV were 0.4 eV from measured ones on average, and anion vacancies' 0.6 eV; formation energies were 0.5 eV off for Schottky and Frenkel pairs, nearly all in halides, and a like calculation of neutral oxygen vacancies was 0.8 eV off."}}, "run_times": {"this_property": ["Our DFT code, r²SCAN single point, 2 runs (12 atoms): 9 s (3×3×3 k-mesh) and 21 s (5×5×5 k-mesh) on 4 vCPUs (AMD EPYC).", "Our DFT code, r²SCAN single point with band energies (12 atoms, 3×3×3 k-mesh, bands at 77 k-points): 9 s on 16 vCPUs (AMD EPYC).", "Our DFT code, r²SCAN single point with band energies, 2 runs (12 atoms, 3×3×3 k-mesh): 11 s (bands at 17 k-points) and 13 s (bands at 18 k-points) on 4 vCPUs (AMD EPYC).", "Our DFT code, HSE06 single point with band energies, 2 runs (12 atoms, 3×3×3 k-mesh): 45 s (bands at 3 k-points) and 54 s (bands at 1 k-point) on 16 vCPUs (AMD EPYC).", "Our DFT code, r²SCAN single point with band energies (12 atoms, 4×4×4 k-mesh, bands at 4 k-points): 11 s on 4 vCPUs (AMD EPYC).", "Our DFT code, r²SCAN DFPT Γ-point phonons, permittivity and Born charges with their ground state (12 atoms, 3×3×3 k-mesh, further k-points of its own for the field's response): 36 s on 16 vCPUs (AMD EPYC).", "pydefect, finite-size charge corrections, 8 runs: 2 s each on 4 vCPUs, summing to 16 s.", "Its runs, timed or not, include those on the perfect crystal, and any on an element, but not those behind its hull of competing phases."]}}